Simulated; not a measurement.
{"formula": "LaAu2Ga2Sn", "space_group": "P-3m1", "property": "Mössbauer parameters", "of": {"nucleus": "119Sn"}, "method": {"name": "r²SCAN", "program": "dft", "known_error": "In our tests its isomer shifts missed 27 measured ones by 0.12 mm/s on average, and its splittings were typically a quarter off, and too large for tin(II)."}, "notes": ["The parameters are for atoms at rest. Velocities are for the γ ray of 23.87 keV. The splitting has the sign of eQVzz, for the excited level's tabulated quadrupole moment Q of −132 mb (Stone, IAEA, INDC(NDS)-0833, 2021).", "The isomer shift is against CaSnO₃ or SnO₂, from the density at the nucleus by a straight line that is fitted to the measured shifts of 27 sites. How well it ranks similar crystals hasn't been tested.", "Spin–orbit coupling is left out, which can move the gradients at and beside Au and Sn. In our tests it moved some heavy elements' by next to nothing, and Bi's in Bi₂Se₃ by over half.", "The remaining notes are on the crystal's structure and ground state.", "r²SCAN puts grey tin, the reference for Sn, about 0.1 eV per atom too far below white tin, the metal (against the real difference in Mehl et al., arXiv:2010.07168). So a metal's formation energy can be about 0.1 eV too high for each Sn atom, as our fit to measured intermetallics also finds, with a wide scatter. That changes its energy above the hull only where elemental Sn is a competing phase."], "values": {"sites": {"Sn": {"isomer_shift_mm_per_s": 2.26, "quadrupole_splitting_mm_per_s": 0.45, "Vzz_1e21_V_per_m2": -5.49, "asymmetry": 0, "Vzz_axis": "along c"}}}, "structure": {"cell": {"a": 4.537, "c": 7.312}, "sites": [["La", "1a", 0, 0, 0], ["Au", "2d", "1/3", "2/3", 0.2901], ["Ga", "2d", "1/3", "2/3", 0.748], ["Sn", "1b", 0, 0, 0.5]], "relaxed_in": "r²SCAN", "starting_structure": "a calculated one from the Alexandria database"}, "ground_state": {"method": "r²SCAN", "program": "dft", "energy_above_hull_meV_per_atom": 116, "magnetic_order": "none"}, "notes_on_the_results": {"notes": ["By Löwdin's projections, Sn's valence shell holds 1.48 s and 2.61 p electrons, of which the p orbital along the axis of Vzz holds 0.87 electrons, and the two across it 0.87 each on average. These counts move charge from anions to cations, so they compare only between sites with like neighbours, and to about 0.03 electron. In our tests an imbalance of under 0.2 electron followed the gradient poorly. In a few test crystals an s electron was worth about +3.6 mm/s of shift, and a p electron −0.4."]}, "run_times": {"this_property": ["r²SCAN single point with electric field gradients (6 atoms, 3,564 k-points): 15 s on 16 vCPUs (AMD EPYC).", "r²SCAN single point with electric field gradients (6 atoms, 1,728 k-points): 37 s on 4 vCPUs (Intel Xeon).", "r²SCAN single point (6 atoms, 847 k-points): 29 s on 4 vCPUs (Intel Xeon).", "Together these used 8.4 vCPU-minutes."]}}